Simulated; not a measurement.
{"what": "The passage of one Si atom through monolayer h-BN with a four-atom hole (one N and its three neighbours) whose 6 rim atoms each carry one H.", "series": ["Non-metal atoms through monolayer h-BN with a four-atom hole (one N and its three neighbours) whose 6 rim atoms each carry one H (the atom changes)", "Si atoms through openings in monolayer h-BN (the opening changes)"], "method": "Plane-wave PAW DFT in VASP 6.6.1, with Gaussian smearing of 0.01 eV, and a correction of the energy for the cell's dipole. Structures, and every value that names no other method, are from r²SCAN+rVV10 on Γ alone, at its own lattice constant. Structures, paths and vibrations are on quicker settings (450 eV, coarser grids and softer datasets), and the values under energies are single points at 500 eV. At each minimum and top the next lower total moment was tried too. So was the next higher, if the free guest and the empty sheet have that much, if moments were opposed, or if the gap for turning a spin was under 1.2 eV. Where a low-lying state had two or more unpaired electrons on separate atoms, one start with those opposed was tried as well. The values of HSE06+D3(BJ), rev-vdW-DF2, RPBE+D3(0) are single points at those structures, from r²SCAN+rVV10's lowest spin state and any of another total within 0.4 eV, and not their own minima or saddles. D3 is added by the library dftd3, with no three-body term. The periodic cell is neutral, with one guest, and the sheet free-standing, with no substrate or field. Spin is collinear, with no spin–orbit coupling. Energies are static, with no zero-point or thermal terms, except where they say so.", "search": "The learned potential PET-MAD-S 1.6 proposed the structures: it dropped the atom on up to ten spots of each face (or of one, where they're alike) and put it at 16 random places in the sheet, all within 3.1 Å of the defect's middle, and relaxed 4 ways through, of which 1 had its minima relaxed in DFT. The minima and tops given here were then relaxed in r²SCAN+rVV10, with every atom free and the cell fixed, by our own optimiser. A hop's images were roughly relaxed across it, each with a spring to its proposed place, and its saddle was then converged with no spring. A saddle's order was tested only in the guest's own vibrations. The atom was also dropped into the widest channel in r²SCAN+rVV10 itself, and straight over the potential's best landing if that lay within the sheet and no other drop had reached it. The potential disfavours an unbonded atom, so DFT also tried it in the widest straight channel, which promised no lower way. The path is the lowest over all those hops, which may be joined through copies by symmetry. Hops that looked far lower than the highest weren't climbed. No path was tried on which the atom stays behind in place of one of the sheet's, or carries one away, so a lower route may exist.", "lab_check": "This kind missed its only measured barrier: r²SCAN+rVV10 gives 4.2 eV for H through flat graphene, four times the 1.0 eV that one lab infers for it (Sun et al., arXiv:1912.09220), perhaps of another process. H's binding to graphene is within 3% of a value inferred from its lifetime on graphite, and Si's bond in graphene's vacancy within 4% of its imaged length. Six of seven observed sites or moments are right. The exception is H on h-BN, which is seen on B in a thin film, and here rests unbonded. Nothing is checked for the chalcogenides, or for a barrier at a defect.", "known_errors": "The search can miss a lower path or minimum. Two random cases that were searched again, harder and from another seed, gave the same within 1 meV, which is too few to say how often. The cell's size is still untested for atoms. The other functionals are at the main one's lattice constant, so part of their spread is strain. In graphene and h-BN, RPBE gains about 0.8 eV for each Å by which the sheet's bonds lengthen in all, which can be most of a low barrier, and rev-vdW-DF2 a third of that. ", "definitions": "A minimum counts if the guest has pulled none of the sheet's atoms from its place and lies within 3.9 Å of the defect's axis, or else only where no other was found. A landing is the lowest such one that an atom dropped from that side relaxed into, which can lie within the sheet, or any lower one on the paths at over 0.5 Å from the middle on that side, if the way from there has the same top. A barrier is the path's top over that landing, so it leaves out the energy to get away again afterwards. The binding energy is the free atom's and the empty sheet's, less that of the deepest minimum that counts, which needn't lie on the path. A height is over the sheet's middle plane, as that lies about the atom. ", "empty_sheet": {"cell": "B33N35H6", "lattice_constant_A": 2.498, "faces_are_alike": true, "widest_straight_channel_radius_to_the_nuclei_A": 1.78, "buckling_A": 1.87, "cell_moment_muB": 0, "gap_between_the_cells_levels_at_Γ_eV": {"r²SCAN+rVV10": 4.97, "HSE06+D3(BJ)": 5.49}, "about": "It was relaxed from the lowest form that an earlier search, in our DFT code, had found from starts near the plain cut. One whose atoms have hopped to other sites could be lower.", "largest_move_as_the_opening_relaxed_A": 1.53}, "free_atom_moment_muB": {"r²SCAN+rVV10": 2.0, "HSE06+D3(BJ)": 2.0, "rev-vdW-DF2": 2.0, "RPBE+D3(0)": 2.0}, "outcome": "In r²SCAN+rVV10 the top lies 0.4 eV over the free atom, so a landed atom leaves the sheet more easily than it passes, unless leaving has as high a barrier, which wasn't calculated. In r²SCAN+rVV10 the cell's moment is 2 μB at the upper landing and 0 at the top, so the barrier assumes that the spin changes freely on the way.", "energies": {"barrier_from_above_eV": {"r²SCAN+rVV10": 1.28, "HSE06+D3(BJ)": 1.24, "rev-vdW-DF2": 1.07, "RPBE+D3(0)": 1.3}, "binding_energy_eV": {"r²SCAN+rVV10": 0.93, "HSE06+D3(BJ)": 0.94, "rev-vdW-DF2": 0.92, "RPBE+D3(0)": 0.81}, "top_over_the_free_atom_eV": {"r²SCAN+rVV10": 0.35, "HSE06+D3(BJ)": 0.3, "rev-vdW-DF2": 0.15, "RPBE+D3(0)": 0.49}, "deepest_minimum_over_an_adatom_on_the_perfect_sheet_eV": {"r²SCAN+rVV10": -0.19, "HSE06+D3(BJ)": -0.16, "rev-vdW-DF2": -0.15, "RPBE+D3(0)": -0.16}, "top_over_an_adatom_on_the_perfect_sheet_eV": {"r²SCAN+rVV10": 1.1, "HSE06+D3(BJ)": 1.08, "rev-vdW-DF2": 0.92, "RPBE+D3(0)": 1.15}}, "agreement": {"barrier_from_above": "The 4 functionals span 0.23 eV (18% of r²SCAN+rVV10's value), and agree on the sign.", "binding_energy": "The 4 functionals span 0.13 eV (14% of r²SCAN+rVV10's value), and agree on the sign.", "top_over_the_free_atom": "The 4 functionals span 0.34 eV (97% of r²SCAN+rVV10's value), and agree on the sign.", "note": "At the top the sheet's bonds are 0.28 Å longer in all than at the landing. By a fit across our cases, that alone lowers RPBE+D3(0)'s value by about 0.2 eV, as the sheet isn't at its own lattice constant, so the spread here isn't that of the fully relaxed methods."}, "the_guest's_vibrations_per_cm": {"about": "Harmonic, and negative where imaginary. The sheet is held still, so the top's lowest, which is taken as the one along the path, can be real. Those under about 100, or 200 for H, are within the noise.", "at_the_landing_from_above": [82, 117, 224], "at_the_top": [-93, 285, 297]}, "what_zero_point_energy_would_add_to_the_barrier_eV": 0.01, "rates": {"about": "Passages a second of an atom at the upper landing, by harmonic transition-state theory with no tunnelling: the prefactor times exp(−barrier/kT). The prefactor has only the guest's own vibrations and zero-point energy, with the sheet held still and soft or imaginary modes taken as at least 50 cm⁻¹, so it's rough, by a factor of ten or more. It leaves out getting away on the far side, and the atom's leaving, pairing or etching the sheet by easier ways.", "at_25_C": {"log10_of_the_prefactor_per_s": 11.8, "log10_of_the_rate_per_s": {"r²SCAN+rVV10": -9.8, "HSE06+D3(BJ)": -9.1, "rev-vdW-DF2": -6.2, "RPBE+D3(0)": -10.1}, "spread_in_decades": 3.9}, "at_400_C": {"log10_of_the_prefactor_per_s": 11.9, "log10_of_the_rate_per_s": {"r²SCAN+rVV10": 2.3, "HSE06+D3(BJ)": 2.6, "rev-vdW-DF2": 3.9, "RPBE+D3(0)": 2.1}, "spread_in_decades": 1.7}}, "landing_from_above": {"height_A": 2.29, "nearest_neighbours_A": {"N": [2.11]}, "moment_in_the_guest's_paw_sphere_muB": 0.51, "guest_bader_charge_e": 0.08, "largest_move_of_a_sheet_atom_A": 0.59, "cell_moment_muB": {"r²SCAN+rVV10": 2.0, "HSE06+D3(BJ)": 2.0, "rev-vdW-DF2": 2.0, "RPBE+D3(0)": 2.0}, "gap_between_the_cells_levels_at_Γ_eV": {"r²SCAN+rVV10": 2.02, "HSE06+D3(BJ)": 2.48}}, "top_of_the_path": {"height_A": -0.02, "nearest_neighbours_A": {"N": [2.07, 2.08]}, "moment_in_the_guest's_paw_sphere_muB": 0.0, "guest_bader_charge_e": 0.14, "largest_move_of_a_sheet_atom_A": 1.13, "cell_moment_muB": 0, "gap_between_the_cells_levels_at_Γ_eV": {"r²SCAN+rVV10": 1.14, "HSE06+D3(BJ)": 1.57}, "energy_of_deforming_the_sheet_alone_eV": 1.62}, "held_in_the_widest_channel": {"about": "In r²SCAN+rVV10 on the quicker settings, with the atom held at the height at which that is narrowest, and all else roughly relaxed on a spring. It needn't be a minimum or a saddle.", "over_the_free_atom_eV": 0.8}, "structures": {"about": "Cartesian positions in Å, from r²SCAN+rVV10, of the guest and then of 24 of the sheet's atoms about its way.", "cell": [[14.99, 0.0, 0.0], [-7.495, 12.982, 0.0], [0.0, 0.0, 14.0]], "empty": ["B -2.49 2.89 -0.25", "N -1.26 2.26 -0.65", "B 1.25 -3.62 0.21", "N 1.31 -2.20 0.04", "N 2.56 -0.04 -0.02", "B 0.00 2.96 -0.66", "N 1.26 2.32 -0.93", "N 0.00 4.36 -0.33", "B 2.53 -1.46 0.01", "B 3.76 0.72 -0.21", "B 2.51 2.92 -0.55", "N -3.77 -2.18 0.33", "B -3.75 0.71 0.25", "N -2.59 -0.04 0.66", "N -3.71 2.14 0.00", "B -1.27 -3.64 0.55", "B -2.56 -1.48 0.67", "N -1.39 -2.25 0.94", "H -0.58 -1.80 1.33", "H -1.76 0.47 0.91", "H -1.29 1.28 -0.89", "H 1.27 1.39 -1.31", "H 1.70 0.47 0.15", "H 0.45 -1.71 -0.14"], "landing_from_above": ["Si 1.47 -1.96 2.72", "B -2.49 2.89 -0.25", "N -1.26 2.25 -0.61", "B 1.27 -3.65 0.48", "N 1.36 -2.18 0.62", "N 2.58 -0.03 0.16", "B 0.00 2.94 -0.63", "N 1.26 2.29 -0.84", "N 0.00 4.36 -0.37", "B 2.59 -1.44 0.29", "B 3.76 0.73 -0.14", "B 2.51 2.91 -0.51", "N -3.77 -2.18 0.19", "B -3.76 0.72 0.22", "N -2.62 -0.04 0.66", "N -3.72 2.15 -0.01", "B -1.29 -3.63 0.57", "B -2.59 -1.48 0.62", "N -1.43 -2.25 0.95", "H -0.77 -1.85 1.62", "H -1.80 0.46 0.98", "H -1.28 1.26 -0.81", "H 1.27 1.32 -1.13", "H 1.76 0.48 0.48", "H 0.49 -1.71 0.37"], "top_of_the_path": ["Si -0.74 0.43 -0.02", "B -2.50 2.90 -0.26", "N -1.29 2.24 -0.86", "B 1.26 -3.61 0.25", "N 1.32 -2.21 0.04", "N 2.57 -0.04 -0.07", "B 0.03 2.97 -0.74", "N 1.27 2.36 -1.10", "N 0.02 4.33 -0.31", "B 2.54 -1.47 -0.01", "B 3.76 0.71 -0.26", "B 2.53 2.92 -0.63", "N -3.75 -2.18 0.32", "B -3.76 0.71 0.26", "N -2.58 0.00 0.84", "N -3.70 2.14 0.00", "B -1.27 -3.65 0.63", "B -2.55 -1.51 0.74", "N -1.41 -2.28 1.09", "H -0.58 -1.79 1.40", "H -2.37 0.35 1.77", "H -1.49 1.92 -1.80", "H 1.27 1.41 -1.42", "H 1.69 0.42 0.18", "H 0.48 -1.68 -0.21"]}, "run_times": ["r²SCAN+rVV10 relaxations of the perfect sheet's unit in VASP, at eight lattice constants (2 atoms): 412 s on 8 vCPUs (AMD EPYC).", "r²SCAN+rVV10 relaxation in VASP, with any trials of other spin states, 14 runs (74 to 75 atoms): 280 to 9,549 s each on 16 vCPUs (AMD EPYC).", "a search for resting places and paths, by the learned potential PET-MAD-S 1.6 (75 atoms): 1,684 s on 8 vCPUs (AMD EPYC).", "r²SCAN+rVV10 relaxation of one image across its path, in VASP, 44 runs (75 atoms): 454 to 4,841 s each on 16 vCPUs (AMD EPYC, Intel Xeon).", "r²SCAN+rVV10 search for the lowest crossing of two spin states, in VASP, 11 runs (75 atoms): 2,357 to 17,154 s each on 16 vCPUs (AMD EPYC, Intel Xeon).", "r²SCAN+rVV10 search for a saddle in VASP, with the guest's vibrations and any trials of other spin states there, 3 runs (75 atoms): 1,471 to 4,577 s each on 16 vCPUs (AMD EPYC).", "r²SCAN+rVV10 search for a saddle in VASP, which didn't settle, 3 runs (75 atoms): 3,971 to 8,526 s each on 16 vCPUs (AMD EPYC, Intel Xeon).", "single points in VASP, with any trials of other spin states, by r²SCAN+rVV10, rev-vdW-DF2, RPBE+D3(0), 3 runs (74 to 75 atoms): 448 to 5,177 s each on 16 vCPUs (AMD EPYC).", "single points in VASP, with any trials of other spin states, by r²SCAN+rVV10, HSE06+D3(BJ), 3 runs (74 to 75 atoms): 251 to 2,048 s each on 32 vCPUs (AMD EPYC, Intel Xeon).", "single points in VASP, with any trials of other spin states, by r²SCAN+rVV10 (74 atoms): 271 s on 16 vCPUs (AMD EPYC).", "the guest's vibrations by finite differences, in r²SCAN+rVV10, in VASP (75 atoms): 1,708 s on 16 vCPUs (AMD EPYC).", "single points in VASP, with any trials of other spin states, by r²SCAN+rVV10, rev-vdW-DF2, RPBE+D3(0) (1 atoms): 586 s on 8 vCPUs (AMD EPYC).", "single points in VASP, with any trials of other spin states, by r²SCAN+rVV10, HSE06+D3(BJ) (1 atoms): 366 s on 8 vCPUs (AMD EPYC).", "single points in VASP, with any trials of other spin states, by r²SCAN+rVV10 (1 atoms): 328 s on 8 vCPUs (AMD EPYC)."]}